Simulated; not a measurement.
{"material": "amorphous SiO₂/largely crystalline HfO₂ with an oxide layer of Ac, at 3.6×10¹⁴ cations/cm²", "family": "thinner and thicker dipole layers between amorphous silica and largely crystalline hafnia", "design": {"dopant": "Ac", "codopant": null, "share": 50, "cations": 4}, "added_cations_1e14_per_cm2": {"Ac": 3.63}, "method": "Learned potentials made this structure. NEP89 quenched the two films, and PET-MAD relaxed them, and then, with every mass set to 25 u, melted the middle of the stack at 5000 K, held it at 3200 K for 4.5 ps, cooled it to 1400 K in 9 ps and then to 100 K, and relaxed it. r²SCAN at 500 eV (PAW, Γ point, dipole correction) then relaxed it for up to 12 steps, towards 0.12 eV/Å. Atoms tagged 0 stayed where the potentials put them, and those tagged 2 moved as one body. The undoped stacks' and crystalline oxides' values were calculated beforehand in the DFT code, with the same PAW files. A threshold shift is the vacuum step of a blank, which is the same stack with a layer of HfO₂, less this stack's. The blank's layer has as many cations as this one. What HSE06 adds to the blank is taken from a blank with eight. No cell was tested for whether bonds still join the silica to the hafnia.", "check_against_measurements": "At this dose the method failed its check. With La, Al and Y, mean shifts from the blank were 0.165 V off, where predicting no shift gives 0.166, though the three came out in the measured order. From the stack with no layer, which wasn't the check's zero, they were 0.05 V off. The measured values were interpolated or scaled from other doses, and the other elements and quantities are unchecked at this one. No measured shift was compared for Ac.", "limits": "There is no silicon channel, gate metal or fixed charge, and the layer was put at the interface by hand. The potentials have no explicit long-range electrostatics. PET-MAD's energies favour large dipoles more than r²SCAN's do, so it probably exaggerates differences between layers. The slab's free faces can set its gap. The melt's height is fixed by an assumed volume for each oxide, which the added thickness mostly repeats.", "note": "This is one small glass. Its step scatters from glass to glass by 0.6 to 1.2 V, depending on the layer, so only the mean of many is a prediction. A state's shares are as the DFT code divides it among the atoms, and another division would give other shares.", "zero_of_the_shifts": "The blank only adds HfO₂ to HfO₂, which should shift nothing, yet its vacuum step lies 0.21 ± 0.05 V from that of the stack with no layer, for an unknown cause. So the zero of these shifts is unsure by about that much, and those from the blank were mostly more negative than the measured ones.", "threshold_shift_of_all_cells_V": {"mean": -0.321, "standard_error": 0.074, "cells": 128, "mean_from_the_stack_with_no_layer": -0.108}, "r2SCAN": {"vacuum_step_hafnia_less_silica_eV": -0.822, "slab_gap_eV": 4.014, "highest_filled_state_shares": {"Si": 0.01, "O": 0.89, "Hf": 0.03, "Ac": 0.07}, "lowest_empty_state_shares": {"Si": 0.0, "O": 0.4, "Hf": 0.6, "Ac": 0.0}, "threshold_shift_V": -0.756, "largest_force_left_eV_per_angstrom": 0.103, "dopants": {"Ac": {"effective_coordination_number": 5.5, "oxygen_bond_angstrom": 2.53, "share_of_its_oxygens_on_Si": 0.6, "share_of_its_oxygens_on_Hf": 0.55}}, "Si_O_Si_bridges": 42, "oxygens_on_one_Si": 12, "O_O_bonds": 0}, "structure_from_the_learned_potentials": {"cell_angstrom": [10.5, 10.5, 28.0], "elements": "Si O O O O Si O Si O O O O O O O O Si O O O O Si Si O Si Si Si Si O O O O O O O O O Si O O O Si Si O O O Si O Si Si Si Si O O Si O O O O O O O Si Si O O Si Si O Si O O O O O O O Hf O O O O O O Hf Hf Hf Hf Hf Hf Hf O O Hf Hf Hf Hf Hf Hf Hf Hf Hf Hf O O O O O Hf O O O Hf O O Hf O O O O O O O O O O O O O Hf O O Hf O O O O O Hf O O O O O O Ac O O O Ac O Ac O Ac", "tags": "0000011001100101111111111000100010000001101111100111010010010100111111102211121211121211122221211111122122122111212211122212221222112222111221121111111111", "positions_angstrom": [[9.438, 1.567, 7.252], [3.667, 6.087, 7.411], [10.252, 8.343, 5.631], [7.912, 2.169, 7.404], [0.241, 3.894, 8.533], [10.112, 6.736, 11.9], [5.895, 1.75, 15.406], [0.986, 3.529, 7.159], [6.335, 0.138, 7.166], [6.826, 5.294, 11.01], [4.685, 0.371, 10.732], [3.45, 8.221, 8.934], [4.907, 9.695, 5.274], [1.015, 2.623, 10.615], [9.073, 8.654, 8.13], [2.469, 0.85, 11.906], [1.611, 7.048, 14.343], [9.377, 1.455, 11.435], [2.247, 3.11, 12.933], [5.432, 7.094, 15.326], [3.284, 8.869, 11.834], [6.337, 6.818, 10.727], [8.997, 2.337, 12.824], [8.741, 6.876, 12.711], [9.899, 4.83, 9.591], [6.342, 1.71, 7.521], [2.511, 9.424, 8.344], [1.383, 8.343, 5.834], [10.008, 7.981, 10.723], [2.467, 2.821, 7.282], [5.47, 8.047, 7.214], [5.261, 2.635, 6.705], [6.108, 2.646, 11.454], [9.355, 0.16, 6.471], [1.267, 4.969, 6.485], [10.402, 2.577, 6.396], [9.43, 6.233, 8.871], [3.481, 10.419, 5.686], [10.253, 1.352, 8.646], [2.172, 10.235, 9.682], [5.326, 6.602, 9.471], [2.72, 5.62, 6.164], [7.122, 0.809, 14.914], [9.021, 3.499, 10.006], [5.837, 1.951, 9.032], [5.981, 7.721, 12.022], [2.357, 2.392, 11.468], [7.583, 8.795, 5.886], [6.082, 9.27, 6.351], [5.073, 1.943, 10.44], [3.173, 10.192, 11.015], [9.039, 7.69, 9.406], [2.229, 6.995, 5.401], [8.211, 0.761, 16.126], [9.071, 9.065, 6.542], [2.196, 9.582, 5.116], [2.004, 2.907, 15.466], [1.453, 8.596, 7.44], [3.56, 4.339, 5.498], [7.565, 7.756, 10.078], [3.37, 10.364, 7.326], [10.478, 5.407, 11.013], [4.518, 7.212, 8.223], [3.714, 2.834, 6.185], [9.402, 8.998, 14.555], [8.18, 3.681, 12.573], [1.313, 2.393, 14.116], [6.678, 4.061, 12.074], [5.758, 4.505, 13.276], [10.047, 2.192, 10.086], [3.66, 2.786, 10.578], [3.457, 1.497, 5.255], [0.272, 9.741, 20.858], [3.776, 1.967, 21.066], [7.211, 8.468, 17.164], [3.741, 8.63, 17.188], [1.957, 0.588, 18.921], [7.275, 0.494, 22.446], [5.506, 5.862, 18.97], [7.27, 9.74, 20.859], [5.486, 3.33, 19.168], [5.504, 8.586, 19.18], [2.084, 3.343, 19.156], [5.522, 6.901, 22.877], [7.247, 4.673, 18.653], [3.774, 0.493, 22.445], [9.078, 2.044, 17.494], [7.355, 9.64, 18.775], [2.082, 7.391, 17.382], [2.023, 8.332, 21.342], [9.023, 3.085, 21.362], [9.021, 4.459, 22.831], [2.024, 1.644, 22.882], [0.411, 9.903, 15.356], [5.523, 8.331, 21.342], [0.256, 9.894, 18.755], [2.042, 2.146, 17.45], [5.437, 2.098, 17.39], [5.514, 7.24, 17.344], [3.782, 4.769, 18.77], [3.782, 9.993, 18.688], [7.272, 5.751, 22.456], [3.772, 5.752, 22.456], [3.696, 0.932, 17.189], [9.022, 6.9, 22.877], [5.521, 9.706, 22.809], [8.962, 0.562, 18.792], [2.021, 4.459, 22.831], [5.524, 3.083, 21.363], [3.708, 6.084, 17.13], [1.781, 5.876, 18.671], [0.369, 0.776, 16.956], [0.272, 5.75, 22.455], [0.969, 6.421, 15.716], [3.771, 4.491, 20.877], [0.274, 0.494, 22.445], [9.086, 8.599, 19.259], [1.9, 8.61, 14.834], [0.767, 7.003, 12.978], [0.272, 4.492, 20.876], [5.522, 4.459, 22.83], [7.273, 4.493, 20.876], [2.014, 8.557, 19.136], [0.273, 1.969, 21.066], [9.026, 9.704, 22.81], [2.022, 6.9, 22.875], [6.9, 5.709, 16.924], [3.773, 7.215, 21.06], [0.272, 7.214, 21.058], [9.023, 8.33, 21.342], [7.318, 3.075, 17.327], [8.988, 3.321, 19.258], [2.025, 3.083, 21.362], [9.024, 1.643, 22.884], [7.272, 7.214, 21.059], [7.275, 1.969, 21.068], [0.172, 3.316, 17.314], [6.561, 9.902, 14.305], [0.165, 4.638, 18.818], [5.526, 1.644, 22.884], [2.024, 9.706, 22.81], [9.124, 5.743, 18.27], [0.345, 8.641, 17.096], [3.768, 9.74, 20.857], [3.056, 6.47, 13.989], [8.043, 9.146, 12.509], [3.874, 3.459, 17.201], [5.798, 0.52, 18.54], [10.27, 2.808, 13.712], [4.431, 8.631, 13.86], [8.058, 1.253, 13.597], [8.79, 7.008, 16.098], [1.191, 0.782, 14.206], [4.305, 4.763, 14.954]]}, "structure_after_r2SCAN": {"cell_angstrom": [10.5, 10.5, 28.0], "elements": "Si O O O O Si O Si O O O O O O O O Si O O O O Si Si O Si Si Si Si O O O O O O O O O Si O O O Si Si O O O Si O Si Si Si Si O O Si O O O O O O O Si Si O O Si Si O Si O O O O O O O Hf O O O O O O Hf Hf Hf Hf Hf Hf Hf O O Hf Hf Hf Hf Hf Hf Hf Hf Hf Hf O O O O O Hf O O O Hf O O Hf O O O O O O O O O O O O O Hf O O Hf O O O O O Hf O O O O O O Ac O O O Ac O Ac O Ac", "tags": "0000011001100101111111111000100010000001101111100111010010010100111111102211121211121211122221211111122122122111212211122212221222112222111221121111111111", "positions_angstrom": [[9.438, 1.567, 7.252], [3.667, 6.087, 7.411], [10.252, 8.343, 5.631], [7.912, 2.169, 7.404], [0.241, 3.894, 8.533], [10.063, 6.669, 11.869], [5.76, 1.665, 15.293], [0.986, 3.529, 7.159], [6.335, 0.138, 7.166], [6.853, 5.201, 10.912], [4.659, 0.328, 10.704], [3.45, 8.221, 8.934], [4.907, 9.695, 5.274], [0.996, 2.598, 10.611], [9.073, 8.654, 8.13], [2.444, 0.793, 11.888], [1.557, 6.792, 14.28], [9.339, 1.412, 11.405], [2.169, 2.98, 12.96], [5.399, 6.763, 15.26], [3.241, 8.796, 11.782], [6.337, 6.724, 10.672], [8.928, 2.25, 12.807], [8.692, 6.758, 12.672], [9.873, 4.811, 9.571], [6.342, 1.71, 7.521], [2.511, 9.424, 8.344], [1.383, 8.343, 5.834], [9.954, 7.956, 10.729], [2.467, 2.821, 7.282], [5.47, 8.047, 7.214], [5.261, 2.635, 6.705], [6.135, 2.569, 11.42], [9.355, 0.16, 6.471], [1.267, 4.969, 6.485], [10.402, 2.577, 6.396], [9.43, 6.233, 8.871], [3.481, 10.419, 5.686], [10.253, 1.352, 8.646], [2.155, 10.232, 9.667], [5.307, 6.53, 9.433], [2.72, 5.62, 6.164], [6.972, 0.693, 14.81], [8.998, 3.474, 9.969], [5.803, 1.916, 9.018], [5.972, 7.604, 11.962], [2.331, 2.333, 11.467], [7.583, 8.795, 5.886], [6.082, 9.27, 6.351], [5.053, 1.894, 10.436], [3.155, 10.14, 11.005], [9.018, 7.676, 9.396], [2.229, 6.995, 5.401], [8.032, 0.552, 16.031], [9.071, 9.065, 6.542], [2.196, 9.582, 5.116], [1.952, 2.563, 15.433], [1.453, 8.596, 7.44], [3.56, 4.339, 5.498], [7.524, 7.702, 10.002], [3.37, 10.364, 7.326], [10.459, 5.357, 10.984], [4.518, 7.212, 8.223], [3.714, 2.834, 6.185], [9.31, 8.809, 14.498], [8.169, 3.635, 12.573], [1.22, 2.154, 14.075], [6.678, 4.008, 12.022], [5.729, 4.473, 13.181], [10.027, 2.174, 10.089], [3.653, 2.753, 10.613], [3.457, 1.497, 5.255], [0.177, 9.384, 20.757], [3.681, 1.61, 20.965], [7.122, 8.114, 17.064], [3.653, 8.289, 17.09], [1.871, 0.227, 18.823], [7.18, 0.138, 22.345], [5.408, 5.508, 18.897], [7.176, 9.384, 20.758], [5.385, 2.973, 19.094], [5.414, 8.232, 19.09], [1.986, 2.997, 19.081], [5.428, 6.545, 22.776], [7.165, 4.348, 18.56], [3.679, 0.136, 22.344], [8.982, 1.71, 17.418], [7.265, 9.277, 18.666], [1.984, 7.062, 17.279], [1.928, 7.975, 21.241], [8.928, 2.728, 21.261], [8.926, 4.102, 22.73], [1.929, 1.288, 22.781], [0.361, 9.611, 15.274], [5.428, 7.975, 21.241], [0.154, 9.539, 18.653], [1.959, 1.799, 17.39], [5.348, 1.778, 17.333], [5.422, 6.879, 17.246], [3.677, 4.437, 18.678], [3.71, 9.637, 18.58], [7.177, 5.394, 22.355], [3.677, 5.395, 22.355], [3.619, 0.589, 17.1], [8.927, 6.544, 22.776], [5.426, 9.349, 22.708], [8.856, 0.202, 18.679], [1.926, 4.102, 22.73], [5.429, 2.726, 21.262], [3.61, 5.74, 17.037], [1.672, 5.529, 18.554], [0.265, 0.445, 16.876], [0.178, 5.394, 22.354], [0.848, 6.13, 15.596], [3.676, 4.134, 20.776], [0.179, 0.138, 22.344], [8.994, 8.247, 19.166], [1.878, 8.336, 14.814], [0.745, 6.925, 12.903], [0.177, 4.136, 20.774], [5.428, 4.103, 22.729], [7.178, 4.136, 20.775], [1.926, 8.196, 19.045], [0.178, 1.613, 20.965], [8.931, 9.347, 22.709], [1.927, 6.544, 22.774], [6.786, 5.333, 16.838], [3.678, 6.858, 20.959], [0.177, 6.858, 20.957], [8.928, 7.973, 21.241], [7.227, 2.74, 17.294], [8.915, 2.976, 19.175], [1.93, 2.727, 21.261], [8.929, 1.287, 22.783], [7.178, 6.857, 20.958], [7.18, 1.612, 20.966], [0.089, 2.967, 17.226], [6.412, 9.808, 14.18], [0.063, 4.301, 18.714], [5.431, 1.287, 22.783], [1.929, 9.349, 22.709], [9.03, 5.384, 18.137], [0.271, 8.328, 16.999], [3.673, 9.383, 20.756], [2.972, 6.162, 13.93], [7.986, 9.093, 12.438], [3.784, 3.114, 17.146], [5.711, 0.159, 18.43], [10.193, 2.668, 13.731], [4.383, 8.324, 13.82], [7.937, 1.18, 13.527], [8.631, 6.639, 15.859], [1.017, 0.546, 14.082], [4.19, 4.362, 14.863]]}, "run_times": ["melt and quench of 2 cells with the learned potential PET-MAD, 64 runs (154 atoms): 1,925 to 4,629 s each on 4 vCPUs (AMD EPYC, Intel Xeon).", "r²SCAN relaxation, 128 runs (154 atoms): 229 to 1,231 s each on 16 vCPUs (AMD EPYC, Intel Xeon).", "HSE06 single point, 4 runs (154 atoms): 626 to 1,275 s each on 16 vCPUs (AMD EPYC)."]}